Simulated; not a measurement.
{"formula": "K2Ce2MnSe6", "space_group": "C2/m", "property": "effective masses", "method": {"name": "r²SCAN+rVV10 without spin–orbit coupling or phonons, as the bare bands' conductivity masses, averaged over each edge's carriers at 300 K", "program": "The DFT code and BoltzTraP2 26.3.1"}, "notes": ["A carrier's mass is the harmonic mean over directions.", "The distance to the next band is the least at one k-point, among the states within 0.1 eV of the edge.", "A density-of-states mass is that of one band with both spins which would hold as many carriers.", "The moments are held in their order, which a real crystal may have lost at 300 K. Another order, even of nearly the same energy, can halve or double a heavy mass.", "Values are capped at 50 mₑ. A heavier mass is only rough, and the interpolation's noise can make it far too light.", "Coordinates of k are in the reciprocal axes of the conventional cell.", "The remaining notes are on the crystal's structure and ground state.", "r²SCAN leaves the 4f electron of trivalent Ce at the Fermi level, which can make an insulator a metal. A partly filled 4f shell has several states in r²SCAN, and a calculation can end in one that is up to 0.1 eV per atom above the lowest.", "Without a U, the gap in r²SCAN+rVV10 of a compound with moments on an open d shell can be several times too narrow.", "r²SCAN+rVV10 can choose the wrong magnetic order, or give one to a crystal that really has none."], "caution": "Some of these results are doubtful; see the notes after them.", "values": {"electron_mass_mₑ": "over 50", "electron_masses_by_direction_mₑ": {"along a": "over 50", "along b": "over 50", "normal to the ab plane": "over 50"}, "electron_density_of_states_mass_mₑ": 18, "effective_density_of_conduction_states_at_300_K_per_cm3": 2e+21, "conduction_bottom_at": "zone-boundary point k = (0, 0, 0.5)", "distance_to_the_next_conduction_band_of_its_spin_eV": 0.0, "distance_to_the_conduction_bottom_of_the_other_spin_eV": 0.11, "hole_mass_mₑ": 12, "hole_masses_by_direction_mₑ": {"at 12° from [10−1]": 8.1, "along b": 9.8, "at 5° from [101]": 34}, "hole_density_of_states_mass_mₑ": 9.8, "effective_density_of_valence_states_at_300_K_per_cm3": 7.6e+20, "valence_top_at": "near k = (0.33, 0.33, 0.27)", "distance_to_the_next_valence_band_of_its_spin_eV": 0.08, "distance_to_the_valence_top_of_the_other_spin_eV": 0.66}, "structure": {"cell": {"a": 7.118, "b": 12.281, "c": 8.024, "beta": 107.18}, "sites": [["K", "4g", 0, 0.1672, 0], ["Ce", "4h", 0, 0.3335, 0.5], ["Mn", "2c", 0, 0, 0.5], ["Se", "4i", 0.2531, 0, 0.3019], ["Se", "8j", 0.2302, 0.1623, 0.7012]], "relaxed_in": "r²SCAN+rVV10", "starting_structure": "a calculated one from the Alexandria database"}, "ground_state": {"method": "r²SCAN+rVV10", "program": "dft", "energy_above_hull_meV_per_atom": 82, "magnetic_order": "ferromagnetic", "kind_of_order_is_decided_in_this_method": false}, "notes_on_the_results": {"notes": ["Electrons, whose edge lies at the zone-boundary point k = (0, 0, 0.5): 72 mₑ along a, 72 along b and 2400 normal to the ab plane, with a harmonic mean of 110. Their density-of-states mass, that of one band with both spins which would hold as many carriers as all their valleys do, is 18.2 mₑ. At the edge's own wavevector, the next band of its spin lies 0.06 eV higher. Among the states within 0.1 eV of the edge, that vertical distance falls to zero. The other spin's edge lies about 0.11 eV higher.", "HSE06 puts the valence top at Γ, so the holes' masses may differ from these.", "The gap of these bands, 0.57 eV, is well under HSE06's, 1.41, so their edges may be other states than the real ones, or have other shapes.", "The real crystal may be a metal, without these band edges.", "The conduction band may be cerium's 4f, which r²SCAN misplaces.", "The remaining notes are on the crystal's structure and ground state.", "The magnetic order is undecided, since the lowest states are too close to rank with confidence.", "Its Ce comes out tetravalent, with no moment, which is doubtful in a compound without N, O, F or Cl: in our tests Ce was trivalent in all 30 such compounds that had a gap and a measured structure, though most of their formulas ask for that. So the real crystal, if it exists, may have moments on Ce, and then a narrower gap or none, whatever the method's usual error."], "on_the_method": {"known_error": "We have no test on magnets or on bands as narrow as its electrons' and holes', whose masses depend strongly on the functional, and whose real carriers often hop as small polarons."}}, "run_times": {"this_property": ["r²SCAN+rVV10 single point with band energies, 5 runs (11 atoms, 108 k-points, spin-polarised): from 14 s (bands at 55 k-points) to 99 s (bands at 320 k-points) on 16 vCPUs, summing to 4.2 min.", "BoltzTraP2, band interpolation and Boltzmann transport (11 atoms, 27 bands, 278 irreducible k-points): 9 s on 4 vCPUs (Intel Xeon).", "Together these used 69 vCPU-minutes."]}}